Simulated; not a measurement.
{"formula": "NaTlPbCl6", "space_group": "P-31c", "property": "relaxed structure and formation energy", "method": {"name": "r²SCAN+rVV10", "program": "dft"}, "notes": ["A learned potential took the relaxation's first steps, and DFT finished it. No distortion of lower symmetry was looked for, except any that an order of spins or orbitals brings, so the crystal may be unstable against one.", "The values with spin–orbit coupling rest on a further run, with no atom moved. All the others leave it out. In our tests on four compounds of Pb, formation energies lay 0.12 eV per atom below measured enthalpies on average without the coupling, and 0.03 below with it.", "The hull is built from a list of measured and predicted phases of these elements, in the same method. Most of those were relaxed by a learned potential and then loosely by DFT, which in a few left the potential's cell as it was.", "Without spin–orbit coupling, which lowers free atoms of Tl, Pb, Bi and Po, the cohesive energy is too high.", "The formation energy is relative to bcc Na, hcp Tl, fcc Pb and Cl₂ molecules.", "Our list of phases has no other structure of this formula, so none was compared.", "The gap of a halide in r²SCAN+rVV10 is typically 25 to 35% too narrow, by our tests."], "structure": {"cell": {"a": 7.007, "c": 11.793}, "sites": [["Na", "2b", 0, 0, 0], ["Tl", "2c", "1/3", "2/3", 0.25], ["Pb", "2d", "2/3", "1/3", 0.25], ["Cl", "12i", 0.0313, 0.3596, 0.1229]], "relaxed_in": "r²SCAN+rVV10", "before_relaxation": {"source": "a calculated one from the Alexandria database", "space_group": "P-31c", "cell": {"a": 7.14, "c": 12.287}, "sites": [["Na", "2b", 0, 0, 0], ["Tl", "2c", "1/3", "2/3", 0.25], ["Pb", "2d", "2/3", "1/3", 0.25], ["Cl", "12i", 0.0298, 0.3628, 0.1267]]}}, "values": {"formation_energy_eV_per_atom": -1.351, "energy_above_hull_meV_per_atom": 32, "cohesive_energy_eV_per_atom": 2.96, "band_gap_eV": 2.4, "gap_is_direct": false, "least_direct_gap_eV": 2.44, "density_g_per_cm3": 4.29, "volume_Å3_per_atom": 27.86, "magnetic_order": "none", "formation_energy_with_spin_orbit_eV_per_atom": -1.306, "band_gap_with_spin_orbit_eV": 2.39, "least_direct_gap_with_spin_orbit_eV": 2.44, "dimensions_of_bonding": 3, "is_polar": false, "nearest_neighbours_Å": {"Tl–Cl": 2.61, "Na–Cl": 2.82, "Pb–Cl": 2.89}, "neighbours": {"Na": "6 Cl at 2.82 Å [NaCl₆ octahedron, angles 84 to 96°]", "Tl": "6 Cl at 2.61 Å [TlCl₆ octahedron]", "Pb": "6 Cl at 2.89 Å [PbCl₆ octahedron, angles 80 to 96°]", "Cl": "1 Tl at 2.61 Å, 1 Na at 2.82 Å and 1 Pb at 2.89 Å"}, "lowest_mixture_of_other_formulas": [{"formula": "Na3TlCl6", "space_group": "P-31c", "share_of_atoms": 0.37, "formation_energy_eV_per_atom": -1.665, "structure_is_by_analogy": true}, {"formula": "PbCl2", "space_group": "Pnma", "share_of_atoms": 0.333, "formation_energy_eV_per_atom": -1.464, "structure_is_from": "the Materials Project"}, {"formula": "TlCl3", "space_group": "C2/m", "share_of_atoms": 0.296, "formation_energy_eV_per_atom": -0.939, "structure_is_from": "the Materials Project"}], "energy_above_that_mixture_meV_per_atom": 32}, "notes_on_the_results": {"notes": ["Through its 6 Cl, Na shares corners with 6 Tl and 6 Pb. Through its 6 Cl, Tl shares edges with 3 Pb, and corners with 6 Na. Through its 6 Cl, Pb shares edges with 3 Tl, and corners with 6 Na.", "No moments survive from a start with parallel spins.", "The band gap is indirect, from a point near k = (0.33, 0, 0) to Γ. The least direct gap lies at a point near k = (0.28, 0, 0). Here k is in the reciprocal axes of the conventional cell."], "on_the_method": {"known_error": "On compounds with a large volume per atom in our tests, it missed measured formation enthalpies by 0.06 eV per atom and volumes by 1.7% on average. Its competing phases and elements may have used any of our builds. Put on one zero, their energies agreed within 0.13 meV per atom in nine of ten, but about one magnetic run in fifty ended in another state."}}, "run_times": {"relaxation_and_ground_state": ["The learned potential PET-MAD, first guess at the structure, which DFT may not use (18 atoms): 9 s on 4 vCPUs (AMD EPYC).", "r²SCAN+rVV10 single point, 3 runs (18 atoms): from 15 s (18 k-points) to 26 s (32 k-points, spin-polarised) on 4 vCPUs (Intel Xeon), summing to 65 s.", "r²SCAN+rVV10 relaxation (18 atoms, 32 k-points, 6 steps): 9 s on 16 vCPUs (Intel Xeon).", "r²SCAN+rVV10 single point with band energies, 2 runs (18 atoms, 32 k-points): 9 s (bands at 25 k-points) and 10 s (bands at 39 k-points) on 16 vCPUs (Intel Xeon).", "r²SCAN+rVV10+SOC single point with band energies (18 atoms, 18 k-points, bands at 12 k-points): 20 s on 16 vCPUs (Intel Xeon).", "Together these used 18 vCPU-minutes."]}}